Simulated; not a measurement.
{"formula": "Pb2SnF8", "space_group": "C2/m", "property": "electric field gradients and quadrupole couplings", "method": {"name": "r²SCAN", "program": "dft", "known_error": "In our tests on 74 crystals, 83 quadrupole couplings of various elements lay typically 10% from the measured ones, and within 25% four times in five, though small ones can be far off."}, "notes": ["The gradients are for atoms at rest. Vzz is the tensor's principal value of largest size. A site's number counts its element's sites in the structure's order.", "Spin–orbit coupling is left out, which can move the gradients at and beside Pb and Sn. In our tests it moved some heavy elements' by next to nothing, and Bi's in Bi₂Se₃ by over half.", "We haven't compared a gradient at Pb with measurement, so the known error doesn't cover it.", "The remaining notes are on the crystal's structure and ground state.", "Without spin–orbit coupling, the gap in r²SCAN of a halide of Tl or Pb is typically about 10% too narrow.", "With spin–orbit coupling a gap in r²SCAN is usually too narrow, so it needn't be nearer the real one than the gap without."], "caution": "Some of these results are doubtful; see the notes after them.", "structure": {"cell": {"a": 10.485, "b": 7.709, "c": 4.792, "beta": 108.77}, "sites": [["Pb", "4i", 0.3437, 0, 0.6556], ["Sn", "2a", 0, 0, 0], ["F", "4i", 0.1199, 0, 0.7632], ["F", "4i", 0.4184, 0, 0.1841], ["F", "8j", 0.1187, 0.1814, 0.2495]], "relaxed_in": "r²SCAN", "starting_structure": "a calculated one from the Alexandria database"}, "values": {"sites": {"Pb": {"Vzz_1e21_V_per_m2": 15.0, "asymmetry": 0.97}, "Sn": {"Vzz_1e21_V_per_m2": -7.5, "asymmetry": 0.0}, "F1": {"Vzz_1e21_V_per_m2": 13.3, "asymmetry": 0.01, "Vzz_axis": "towards a neighbouring Sn"}, "F2": {"Vzz_1e21_V_per_m2": -4.44, "asymmetry": 0.51, "Vzz_axis": "along b"}, "F3": {"Vzz_1e21_V_per_m2": 11.7, "asymmetry": 0.29, "Vzz_axis": "towards a neighbouring Sn"}}}, "ground_state": {"method": "r²SCAN", "program": "dft", "energy_above_hull_meV_per_atom": 0, "magnetic_order": "none"}, "notes_on_the_results": {"notes": ["By Löwdin's projections, F1's p orbital along the axis of Vzz holds 1.75 electrons, and the two across it 1.95 each on average; F2's p orbital along the axis of Vzz holds 1.95 electrons, and the two across it 1.85 each on average; F3's p orbital along the axis of Vzz holds 1.76 electrons, and the two across it 1.94 each on average. These counts move charge from anions to cations, so they compare only between sites with like neighbours, and to about 0.03 electron. In our tests an imbalance of under 0.2 electron followed the gradient poorly.", "Where the asymmetry is near 1, Vzz's sign and axis say little."]}, "run_times": {"this_property": ["r²SCAN single point with electric field gradients (11 atoms, 224 k-points): 28 s on 4 vCPUs (Intel Xeon).", "r²SCAN single point (11 atoms, 224 k-points): 42 s on 4 vCPUs (Intel Xeon).", "Together these used 4.7 vCPU-minutes."]}}